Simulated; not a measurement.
{"formula": "FeInZrSe3", "space_group": "Cmcm", "property": "relaxed structure and formation energy", "method": {"name": "r²SCAN", "program": "dft", "known_error": "On magnetic metals in our tests, it missed measured formation enthalpies by 0.08 eV per atom and volumes by 2% on average. Its competing phases and elements may have used any of our builds. Put on one zero, their energies agreed within 0.13 meV per atom in nine of ten, but about one magnetic run in fifty ended in another state."}, "notes": ["A learned potential took the relaxation's first steps, and DFT finished it. No distortion of lower symmetry was looked for, except any that an order of spins or orbitals brings, so the crystal may be unstable against one.", "The hull is built from a list of measured and predicted phases of these elements, in the same method. Most of those were relaxed by a learned potential and then loosely by DFT, which in a few left the potential's cell as it was.", "In our tests the cohesive energies of 22 transition metals missed by 0.4 eV per atom on average, and a compound carries its elements' errors in proportion.", "A label such as Se1 counts that element's sites, in the structure's order.", "Our list of phases has no other structure of this formula, so none was compared.", "Without a U, r²SCAN can turn an insulating sulfide or selenide with moments into a metal, as r²SCAN did GaV₄S₈ in our tests, though most such metals had no gap in HSE06 either.", "r²SCAN can give a metal moments that are too large, or that the real one lacks, and can choose the wrong order.", "r²SCAN puts the magnetic metals Cr, Fe and Co too low in energy beside many of their compounds, so this crystal's energy above the hull may be too high."], "caution": "Some of these results are doubtful; see the notes after them.", "values": {"formation_energy_eV_per_atom": -0.892, "energy_above_hull_meV_per_atom": 124, "cohesive_energy_eV_per_atom": 4.28, "band_gap_eV": 0.0, "states_at_fermi_level_per_eV_per_atom": 0.24, "unenhanced_sommerfeld_coefficient_mJ_per_K2_per_mol_of_atoms": 0.56, "density_g_per_cm3": 5.81, "volume_Å3_per_atom": 23.74, "magnetic_order": "antiferromagnetic", "kind_of_order_is_decided_in_this_method": false, "net_moment_μB_per_formula_unit": 0.0, "dimensions_of_bonding": 3, "is_polar": false, "nearest_neighbours_Å": {"Fe–Se": 2.42, "Zr–Se": 2.74, "In–Se": 3.25}, "neighbours": {"Fe": "4 Se (2 at 2.42 and 2 at 2.46 Å) and 4 Zr at 3.19 Å [FeSe₄ tetrahedron, angles 102 to 112°]", "In": "8 Se (2 at 3.25, 4 at 3.27 and 2 at 3.60 Å)", "Zr": "6 Se (4 at 2.74 and 2 at 2.75 Å) and 4 Fe at 3.19 Å [ZrSe₆ octahedron, angles 85 to 95°]", "Se1": "2 Fe at 2.46 Å (102° apart), 2 Zr at 2.75 Å and 2 In at 3.25 Å", "Se2": "1 Fe at 2.42 Å, 2 Zr at 2.74 Å and 3 In (2 at 3.27 and 1 at 3.60 Å)"}, "shortest_distances_of_other_pairs_Å": {"Fe–In": 3.74, "Fe–Fe": 3.83, "In–In": 3.83, "Zr–Zr": 3.83}, "lowest_mixture_of_other_formulas": [{"formula": "ZrSe2", "space_group": "P-3m1", "share_of_atoms": 0.5, "formation_energy_eV_per_atom": -1.577, "structure_is_from": "the Materials Project"}, {"formula": "InSe", "space_group": "P6_3/mmc", "share_of_atoms": 0.333, "formation_energy_eV_per_atom": -0.682, "structure_is_from": "the Materials Project"}, {"formula": "Fe", "share_of_atoms": 0.167}], "energy_above_that_mixture_meV_per_atom": 124}, "structure": {"cell": {"a": 3.835, "b": 14.761, "c": 10.067}, "sites": [["Fe", "4c", 0, 0.47, 0.25], ["In", "4c", 0, 0.7527, 0.25], ["Zr", "4a", 0, 0, 0], ["Se", "4c", 0, 0.0748, 0.25], ["Se", "8f", 0, 0.3734, 0.0558]], "relaxed_in": "r²SCAN", "before_relaxation": {"source": "a calculated one from the Alexandria database", "space_group": "Cmcm", "cell": {"a": 3.774, "b": 14.991, "c": 10.055}, "sites": [["Fe", "4c", 0, 0.4687, 0.25], ["In", "4c", 0, 0.757, 0.25], ["Zr", "4a", 0, 0, 0], ["Se", "4c", 0, 0.0739, 0.25], ["Se", "8f", 0, 0.3728, 0.057]]}}, "notes_on_the_results": {"notes": ["The states at the Fermi level are averaged over about 0.1 eV. Its bands overlap so little that this average may be what gives it most of them, so they and the Sommerfeld coefficient are only rough.", "Through its 4 Se, Fe shares edges with 3 In and 4 Zr, and corners with 2 Fe (Fe–Se–Fe 102°) and 4 In. Through its 8 Se, In shares faces with 2 In, edges with 3 Fe, 4 In and 6 Zr, and corners with 4 Fe and 4 Zr. Through its 6 Se, Zr shares edges with 4 Fe, 6 In and 2 Zr, and corners with 4 In and 2 Zr (Zr–Se–Zr 133°).", "The formation energy is relative to ferromagnetic bcc Fe, tetragonal In, ω-Zr (lower in r²SCAN than its usual form) and trigonal Se.", "The magnetic order is undecided, since the lowest states are too close to rank with confidence.", "It has no gap, as the valence and conduction bands overlap, by at least 0.14 eV."]}, "run_times": {"relaxation_and_ground_state": ["The learned potential PET-OMat, first guess at the structure, which DFT may not use (12 atoms): 10 s on 4 vCPUs (Intel Xeon).", "r²SCAN single point, 5 runs (12 atoms): from 13 s (120 k-points, spin-polarised, light settings) to 59 s (108 k-points, spin-polarised, light settings) on 4 vCPUs, summing to 2.6 min.", "r²SCAN single point, 11 runs (spin-polarised, light settings): from 7 s (12 atoms, 144 k-points) to 2.2 min (24 atoms, 90 k-points) on 16 vCPUs, summing to 6.1 min.", "r²SCAN relaxation, 5 runs (spin-polarised): from 19 s (12 atoms, 144 k-points, 8 steps) to 86 s (24 atoms, 160 k-points, 4 steps) on 16 vCPUs, summing to 4.0 min.", "r²SCAN single point (24 atoms, 60 k-points, spin-polarised, light settings): 31 s on 16 vCPUs (AMD EPYC).", "r²SCAN single point with band energies, 3 runs (24 atoms, 160 k-points, spin-polarised): from 34 s (bands at 27 k-points) to 72 s (bands at 114 k-points) on 16 vCPUs (AMD EPYC), summing to 2.7 min.", "Together these used 3.7 vCPU-hours."]}}